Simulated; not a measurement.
{"property": "capture of carriers at a defect's level", "host": "α-Al₂O₃", "formula": "Al2O3", "space_group": "R-3c", "defect": "C on a site of O next to F on a site of O", "symbol": "C_O–F_O", "level": "(0/-1)", "method": "Every value is calculated by DFT, and not measured, in our plane-wave PAW DFT code. Each is under its method's name: the screened hybrid HSE06; DD-r²SCAN, which is r²SCAN with a share of 1/ε∞ = 0.322 of unscreened exact exchange; the middle-range hybrid HISS; or plain r²SCAN, whose gap is too narrow. The cell has 190 sites, on r²SCAN's lattice, with one mean-value k-point and smooth cutoffs centred on 510 eV (HSE06 and HISS) and 570 eV (DD-r²SCAN and r²SCAN). Each charge's start came from a search of many sites, shapes and spins in r²SCAN and HSE06, on an earlier build. HSE06 relaxed those starts. To find two states that a downhill path joins, one charge's structure is then given the other charge and relaxed. Each method relaxed both states at those spins, and followed each along the line through the minima, with closed shells kept unpolarised. Lower electronic states were searched for at both minima's structures, and not at the other points. The points take a looser SCF tolerance than the default, which moved a test's energy by under 0.2 meV. Where the carrier leaves its orbital on the defect, the difference of the two curves is extended as a straight line. Levels have Kumagai and Oba's correction (Phys. Rev. B 89, 195205), and count from that method's own band edges. The ions beyond the cell are added, as a second vibration that a point charge displaces, to the relaxation energies, Huang–Rhys factors, light, barriers and cross-sections. Cross-sections follow Alkauskas, Yan and Van de Walle (Phys. Rev. B 90, 075202), on each method's anharmonic curves. All take HSE06's electron–phonon coupling with the bands within 26 meV of the edge, uncorrected for the cell's charge, and a point charge's Sommerfeld factor at HSE06's harmonic mean mass. That analysis is by our own code. There is no spin–orbit coupling, dispersion term, vibrational entropy or narrowing of the gap by vibrations.", "lab_check": {"result": "This kind missed most of the marks that were set before it was compared with measurements. Only its levels passed. The figures are HSE06's, mostly for Si, Ge and GaN, and no gate oxide or silicon nitride was checked.", "levels": "Passed in HSE06 and DD-r²SCAN, and missed in the other two. 55 of 57 were found, and missed by 0.13 eV on average (10% of the gap), and by up to 0.67. DD-r²SCAN's missed by 0.13, HISS's by 0.18 and r²SCAN's by 0.28. Differences within a host missed by 0.14 eV, which is 90% of their mean size, though those over 0.2 eV had the right sign in 93% of pairs. The only three in oxides (Ga₂O₃ and ZnO) were all about 0.4 eV too shallow (34 to 71% of their depth). HSE06's gaps of GaN and AlN are 8% too narrow, and the other hybrids' 5 to 16% too wide. Oxides' gaps may be further off.", "relaxation_energies": "Missed. 20 were too large by 0.17 eV on average (53% of the measured mean), as an offset and not a factor, and the other hybrids' were larger still. In GaN about 0.07 eV of that comes from how the measured ones are defined. Changes within a host were good to 28%, and those over 0.1 eV had the right sign in 96% of pairs. Ten phonon energies were 37% too low, largely as they leave out the ions beyond the cell.", "light": "Missed. All 16 energies were too low, by 0.45 eV on average (17%; DD-r²SCAN's missed by 12% and HISS's by 11%) and by up to 1.3 in ZnO, though changes over 0.2 eV within a host all had the right sign. Ten widths in GaN were within 11% on average, but their order was unreliable.", "cross_sections": "Missed badly. 30 of 44 got a value. The 16 that release under three times their relaxation energy were off by a median factor of 10, and by up to 10⁵. The other 14 were off by a median factor of about 6,000, and by up to 10¹⁰ or more, nearly all too low, as were all 7 at attractive centres.", "barriers": "Missed. The cross-sections' own had a value for only 11, which missed by 0.02 eV on average, or as much as their size. Of the 16 classical barriers on the curves, 8 were under 0.1 eV, and the rest were 0.12 to 2.3 eV. So a high barrier or a small cross-section here doesn't show that the real capture is slow."}, "known_error": "A random sample, of 69 levels of 25 defects, was repeated in HSE06 in a cell about twice as large, at one k-point. In gaps over 2 eV the levels moved by 0.3% of the gap on average, the relaxation energies by 1.5% of their mean and the barriers by 5% of theirs. In narrower gaps those were 1.3%, 7% and 27%, the last mostly in a few cases. Cross-sections typically moved under twofold, but at worst by over 10⁵ (in Ge). By the later, fuller set of those repeats, about one in nine distances between the minima, and one in seven Huang–Rhys factors, moved by 10% or more. Searching 26 crossings in all coordinates changed their barriers by about 20% of their mean, and lowered 5 by over 0.1 eV. In a small cell, VASP's HSE06 repeated 172 sums of the two relaxation energies to 0.3% of their mean in the wider gaps, and to 0.5% in the narrower. In one more it ended in another electronic state, and was 55% higher. A barrier that rests on an extended curve is rough. Searching 61 defects again, with three times the random moves, found a lower state at 7 of their 183 stable charges (4%).", "definitions": "Q is the mass-weighted distance along the straight line from the higher charge's minimum (x = 0) to the lower's (x = 1). A charge's relaxation energy is its energy at the other's structure above its own minimum. Its phonon energy is from the cell's curvature along Q about that minimum, and its Huang–Rhys factor counts the phonons in its relaxation. A barrier on the curves is the least classical energy at which the two states meet, with the carrier at its band's edge. Tunnelling or a crossing off the line can make a real activation energy far lower, and a repulsive centre's field adds to it. Marcus's is (released − λ)²/4λ, for the mean relaxation energy λ, where the two are within twofold. A capture is inverted if it releases more than the final charge's relaxation energy. Light's energies are vertical ones, between the level and that band's edge. They're given where they lie in the gap and both charges keep the carrier on the defect, and don't show that it glows. A width is at half height, for a Gaussian. It takes one vibration along the line for all those in the cell, and so is narrower than they would give wherever soft and stiff ones both take part. A cross-section is for direct capture by many phonons alone, into one final structure, and is the coefficient over √(3kT/m), with the density-of-states mass. It leaves out capture through excited or hydrogen-like states, other vibrations, Auger capture and light, so a real one can be far larger. The carrier is taken to be in its band, though many oxides trap holes by themselves. A host's atom between the sites, with an empty site beside it, has sometimes just swung aside by about 1 Å, with its bonds whole. A small v is a vacancy.", "notes_with_values_in_HSE06_unless_they_name_another_method": ["Some of these results are doubtful; see the notes after them."], "band_gap_eV": {"HSE06": 8.11, "DD-r²SCAN": 10.15, "HISS": 9.45, "r²SCAN": 7.15}, "level_above_valence_band_eV": {"HSE06": 4.84, "DD-r²SCAN": 6.08, "HISS": 5.61, "r²SCAN": 4.16}, "distance_between_the_minima_u½Å": {"HSE06": 1.44, "DD-r²SCAN": 1.48, "HISS": 1.48, "r²SCAN": 1.43}, "longest_move_of_an_atom_Å": {"HSE06": 0.12, "DD-r²SCAN": 0.13, "HISS": 0.13, "r²SCAN": 0.12}, "part_of_each_relaxation_energy_from_ions_beyond_the_cell_eV": 0.39, "states": [{"charge": 0, "net_spin_μB": 1, "structure_in_HSE06": "One C lies on a 4-fold site of O, with 4 Al at 1.90 to 1.97 Å. One F lies on a 4-fold site of O, with 4 Al at 1.84 to 2.36 Å. Those two atoms are 2.71 Å apart.", "relaxation_energy_eV": {"HSE06": 1.36, "DD-r²SCAN": 1.43, "HISS": 1.43, "r²SCAN": 1.34}, "phonon_energy_meV": {"HSE06": 63, "DD-r²SCAN": 63, "HISS": 63, "r²SCAN": 63}, "Huang_Rhys_factor": {"HSE06": 19.0, "DD-r²SCAN": 20.0, "HISS": 20.0, "r²SCAN": 19.0}}, {"charge": -1, "net_spin_μB": 0, "structure_in_HSE06": "One C lies on a 4-fold site of O, with 4 Al at 1.84 to 1.88 Å. One F lies 0.32 Å from a 4-fold site of O, with 4 Al at 1.81 to 2.36 Å. Those two atoms are 2.72 Å apart.", "relaxation_energy_eV": {"HSE06": 1.35, "DD-r²SCAN": 1.41, "HISS": 1.42, "r²SCAN": 1.33}, "phonon_energy_meV": {"HSE06": 62, "DD-r²SCAN": 63, "HISS": 63, "r²SCAN": 62}, "Huang_Rhys_factor": {"HSE06": 19.0, "DD-r²SCAN": 20.0, "HISS": 20.0, "r²SCAN": 19.0}}], "electron_capture": {"reaction": "C_O–F_O(0) + e⁻ → C_O–F_O(-1)", "centre": "neutral", "energy_released_eV": {"HSE06": 3.27, "DD-r²SCAN": 4.07, "HISS": 3.84, "r²SCAN": 2.99}, "Marcus's_barrier_eV": {"HSE06": 0.68, "DD-r²SCAN": 1.24, "HISS": 1.02, "r²SCAN": 0.51}, "emitted_light_eV": {"HSE06": 1.92, "DD-r²SCAN": 2.66, "HISS": 2.42, "r²SCAN": 1.66}, "its_width_at_0_K_eV": {"HSE06": 0.75, "DD-r²SCAN": 0.76, "HISS": 0.76, "r²SCAN": 0.74}, "absorbed_light_that_frees_the_carrier_eV": {"HSE06": 4.63, "DD-r²SCAN": 5.5, "HISS": 5.27, "r²SCAN": 4.33}, "direct_multiphonon_cross_section_at_300_K_cm²": {"HSE06": 1.2e-22, "DD-r²SCAN": "under 1e-24", "HISS": "under 1e-24", "r²SCAN": 1.7e-21}, "in_HSE06": {"coupling_eV_per_u½Å": 0.0025, "coupling_taken_at": "C_O–F_O(-1)", "Sommerfeld_factor_at_300_K": 1.0, "coefficient_at_300_K_cm³_per_s": 2.3e-15, "cross_section_cm²": {"150 K": 8e-23, "450 K": 3.4e-22}, "its_activation_energy_near_300_K_eV": 0.05}}, "hole_capture": {"reaction": "C_O–F_O(-1) + h⁺ → C_O–F_O(0)", "centre": "attractive", "energy_released_eV": {"HSE06": 4.84, "DD-r²SCAN": 6.08, "HISS": 5.61, "r²SCAN": 4.16}, "barrier_rests_on_an_extended_curve_in": "HSE06", "barrier_on_the_curves_eV": {"DD-r²SCAN": "over 2.5", "HISS": "over 2.5"}, "Marcus's_barrier_eV": {"HSE06": 2.26, "DD-r²SCAN": "over 2.5", "HISS": "over 2.5", "r²SCAN": 1.49}, "emitted_light_eV": {"HSE06": 3.49, "DD-r²SCAN": 4.65, "HISS": 4.18, "r²SCAN": 2.82}, "its_width_at_0_K_eV": {"HSE06": 0.75, "DD-r²SCAN": 0.77, "HISS": 0.77, "r²SCAN": 0.75}, "absorbed_light_that_frees_the_carrier_eV": {"HSE06": 6.19, "DD-r²SCAN": 7.49, "HISS": 7.02, "r²SCAN": 5.49}, "doubts_on_the_cross_section": "In HSE06 the capture releases over three times its relaxation energy, where one vibration gives far too little, and other routes usually take over. An attractive centre often captures much faster through its hydrogen-like states.", "direct_multiphonon_cross_section_at_300_K_cm²": {"HSE06": "under 1e-24", "DD-r²SCAN": "under 1e-24", "HISS": "under 1e-24", "r²SCAN": "under 1e-24"}, "in_HSE06": {"coupling_eV_per_u½Å": 0.0059, "coupling_taken_at": "C_O–F_O(0)", "Sommerfeld_factor_at_300_K": 15.0}}, "agreement_between_methods": {"the_level_lies": {"in the gap's upper half": "HSE06, DD-r²SCAN, HISS and r²SCAN"}, "the_lower_barrier_on_the_curves_is": {"the electron's": "HSE06, DD-r²SCAN, HISS and r²SCAN"}, "the_electron's_capture_is": {"inverted": "HSE06, DD-r²SCAN, HISS and r²SCAN"}, "the_hole's_capture_is": {"inverted": "HSE06, DD-r²SCAN, HISS and r²SCAN"}, "range_of_λ_among_the_hybrids_as_percent_of_its_mean": 5}, "atoms_in_HSE06": {"orbital_that_takes_the_carrier": "By Löwdin's projections at x = 0.5 and one k-point, which can make like atoms differ, it has 67% on C1 (mostly p), and 1% on the half of the atoms that is furthest from the defect.", "bonds_and_near_distances_that_change_most_Å_from_0_to_-1": ["Al6–F1 2.224 → 2.364", "Al4–O5 1.963 → 2.067", "Al3–O4 1.985 → 2.084", "Al6–C1 1.970 → 1.878", "Al5–O1 1.983 → 2.069", "Al4–O3 1.978 → 2.064"], "columns": "atom | place at x = 0, in Å from the defect's middle | move to x = 1, in Å | moments at x = 0 and 1, in μB | Bader charges likewise", "nearest_atoms": ["C1 | -1.19 -0.65 0.03 | 0.03 0.03 -0.02 | 0.58 0.00 | -2.33 -2.98", "F1 | 1.19 0.65 -0.03 | 0.06 0.01 0.04 | 0.00 0.00 | -0.95 -0.96", "Al1 | 1.95 2.06 -0.93 | -0.02 -0.01 0.00 | 0.00 0.00 | 2.59 2.60", "Al2 | 1.90 -0.85 0.90 | -0.01 0.00 0.01 | 0.01 0.00 | 2.60 2.60", "Al3 | -0.53 -2.19 -0.88 | 0.02 0.04 0.10 | 0.05 0.00 | 2.55 2.53", "Al4 | -2.92 -0.82 0.85 | 0.06 0.03 -0.10 | 0.05 0.00 | 2.55 2.53", "Al5 | -0.70 0.63 1.39 | 0.02 -0.07 -0.01 | 0.05 0.00 | 2.55 2.53", "Al6 | -0.55 0.55 -1.40 | -0.09 -0.04 0.00 | 0.06 0.00 | 2.55 2.53", "O1 | -1.23 1.93 -0.01 | -0.02 0.05 -0.01 | 0.01 0.00 | -1.73 -1.73", "O2 | 0.41 -0.75 2.15 | 0.06 -0.01 0.08 | 0.04 0.00 | -1.72 -1.74", "O3 | -2.21 -2.06 2.21 | 0.00 -0.01 0.01 | 0.01 0.00 | -1.73 -1.73", "O4 | -1.99 -2.19 -2.23 | -0.01 -0.01 -0.02 | 0.01 0.00 | -1.73 -1.73", "O5 | -4.38 -0.79 2.17 | 0.00 0.00 -0.01 | 0.00 0.00 | -1.73 -1.72"]}, "curves_in_HSE06": {"columns": "x | Q in u½Å | the cell's energy in eV above its own minimum, of C_O–F_O(0) | of C_O–F_O(-1). Brackets mark a point that the curve leaves out, as one charge's electrons are changing their state there or before it, and a dash one that wasn't obtained.", "points": ["-1.63 | -2.34 | 2.601 | 6.370", "-1.20 | -1.72 | 1.401 | 4.514", "-0.79 | -1.13 | 0.601 | 3.002", "-0.38 | -0.55 | 0.141 | 1.806", "0.00 | 0.00 | 0.000 | 0.952", "0.25 | 0.36 | 0.060 | 0.537", "0.50 | 0.72 | 0.241 | 0.239", "0.75 | 1.08 | 0.542 | 0.060", "1.00 | 1.44 | 0.963 | 0.000", "1.38 | 1.99 | 1.835 | 0.141", "1.79 | 2.57 | 3.057 | 0.601", "2.20 | 3.16 | 4.601 | 1.402", "2.63 | 3.79 | (6.495) | 2.601"]}, "host_crystal": {"primitive_cell_Å": ["-4.7596 0.0000 0.0000", "2.3798 -4.1219 0.0000", "-2.3798 1.3740 4.3321"], "supercell_matrix": [[-2, -3, -1], [0, 2, -1], [3, 0, -1]], "nearest_image_Å": 12.7, "means_over_directions_in_r²SCAN": {"optical_permittivity": 3.1, "static_permittivity": 10.1, "mean_longitudinal_optical_phonon_meV": 108}, "masses_of_one_band_and_valley_in_HSE06": {"electron": {"density_of_states": 0.38, "harmonic_mean": 0.38}, "hole": {"density_of_states": 2.1, "harmonic_mean": 0.9}}}, "notes_on_the_results": {"notes_with_values_in_HSE06_unless_they_name_another_method": ["This C_O–F_O(-1) lies 0.20 eV above the lowest that was found at that charge, which is no longer the defect as it's named. The level between the two charges' lowest states is at 4.64 eV from the valence band's edge."]}, "run_times": ["HSE06 relaxation and search for lower electronic states in our DFT code, 4 runs (190 atoms): 19 to 32 s each on one H100.", "HSE06 in our DFT code: both charges' relaxations, the points of both curves, and the searches for lower electronic states (190 atoms): 173 s on one H100.", "HSE06 relaxation of the perfect supercell, and band edges in the primitive cell, in our DFT code (190 atoms): 22 s on one H200.", "HSE06 electron–phonon couplings with the band edges in our DFT code (190 atoms): 101 s on one H100.", "DD-r²SCAN in our DFT code: both charges' relaxations, the points of both curves, and the searches for lower electronic states (190 atoms): 232 s on one H100.", "DD-r²SCAN relaxation of the perfect supercell, and band edges in the primitive cell, in our DFT code (190 atoms): 15 s on one H100.", "HISS in our DFT code: both charges' relaxations, the points of both curves, and the searches for lower electronic states (190 atoms): 269 s on one H100.", "HISS relaxation of the perfect supercell, and band edges in the primitive cell, in our DFT code (190 atoms): 28 s on one H200.", "r²SCAN in our DFT code: both charges' relaxations, the points of both curves, and the searches for lower electronic states (190 atoms): 683 s on 32 vCPUs (AMD EPYC 9755).", "r²SCAN relaxation of the perfect supercell, and band edges in the primitive cell, in our DFT code (190 atoms): 20 s on 32 vCPUs (Intel Xeon)."]}